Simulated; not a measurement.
{"film": "amorphous In–Ga–Zn oxide (In:Ga:Zn = 5:1:6)", "defect": "one H in an oxygen vacancy", "method": "Plane-wave PAW DFT in VASP 6.6.1, with the potentials In_d, Ga_d_GW, Zn, O and H, at 450 eV, in a periodic amorphous cell of about 72 metal atoms, made self-consistent at the one k-point (¼, ¼, ¼). Each run begins with a rough one in PBEsol, which in a charged cell gives a BRMIX warning, as it starts from neutral atoms. Every run is a single point at a structure that r²SCAN relaxed in our DFT code, in a cell that a learned potential had quenched. A defect's structure is a minimum from a search about one site. It needn't be the lowest there, nor its charge the stable one. The cell has one defect for about 100 O, and a uniform background cancels any charge. Its O are matched to the perfect film's by the least movement, which also names any vacant site, and a distance from the defect is from the nearest of that site and its H. r²SCAN and LAK are meta-GGAs, and HSE06 is a screened hybrid. A shift is a core electron's binding energy, as XPS sees it, less its element's mean in the perfect cell. An initial-state shift has no hole, and is that of the depth of r²SCAN's 1s level, for the metals too. A shift with the hole comes from the cost in total energy of taking an electron from one atom's O 1s, In 3d, Ga 2p or Zn 2p shell and out of the cell, while the valence electrons relax, without spin, and the atoms and the other core electrons are held. That cost less the 1s level's depth is set against its mean over eight O, or two atoms of that metal, drawn at random from the perfect cell, and the difference is added to the initial-state shift. A defect's cell is aligned with the perfect one on the levels of the half of the atoms that lie furthest from the defect. The atoms described are any hydroxyl's O, the nearest metal to any H on metal and, where electrons are trapped, the nearby metal or pair of metals whose spheres gain most s electrons in r²SCAN. Beside an H, those must also match the metals that hold the electrons in our DFT code. If that leaves no O or no metal, the most changed one is added, which is that within 4 Å whose 1s level the defect moves most, up or down. In, Ga and Zn count as bonded to O within 2.65, 2.35 and 2.5 Å, and to H within 2.45, 2.2 and 2.25, and H to O within 1.3. Sites with no such form, which can be most of them, give no value. Two sites that lead to one form count once, and a quantity is over those that have it in all its methods.", "film's_making": "The film is modelled by 7 cubic, periodic and stoichiometric cells of 162 atoms, with no surface and no hydrogen of their own. A learned potential cooled each from a melt, at 10 K/ps from 1,900 to 700 K, at no pressure. 1 more of this film's cells was dropped for beginning to crystallise. r²SCAN relaxed the cells to zero pressure, though a cube keeps a shear stress of about 1 GPa, and aged them: it put a vacancy (neutral, and +2) or a proton at each O, or a hydride beside each metal atom, relaxed, undid that and relaxed again, and kept any form that was over 0.04 eV lower with no O–O or metal–metal bond. A wider search can still find lower ones. A sputtered or ALD film isn't made so, and its structure may differ.", "known_errors": "An initial-state shift can have the wrong sign beside a defect: in our first 450 or so defects, r²SCAN's hole added 0.4 to 1.0 eV at a hydroxyl, and took 0.3 to 1.0 eV from a metal with trapped electrons, 0.2 ± 0.1 from a hydride's metal and 0.1 ± 0.2 from an O beside a vacancy. Beside a charged defect that was alone, with no free carriers, the shifts would be roughly 0.2 eV higher for each positive charge and lower for each negative one, which can be 100% of them, and that isn't added. The few drawn atoms leave the zero of the shifts with a hole unsure by about 0.04 eV, or 8% of a shift of 0.5 eV. In five defects' cells, a cutoff of 600 eV or four k-points moved r²SCAN's shifts by at most 0.01 eV, or 2% of their mean size. Between gases, such shifts were within about 5% of those of PySCF with all electrons, though each metal had only two or three gases. No larger cell was tried, and no second code has repeated a film.", "lab_check": "Against hydroxyls' measured O 1s shifts in eight crystalline hydroxides and oxyhydroxides, r²SCAN's were 14% (0.16 eV) off on average, mostly too small, which passes our bar of 25%. LAK's and HSE06's were 12% off. In amorphous InGaZnO₄, ZnGa₂O₄ and ZnAl₂O₄, seven separations of O 1s from a metal's line, less the same in that metal's own oxide, were 92% (0.23 eV) off in r²SCAN, which misses that bar, though the sources themselves scatter by 0.1 to 0.3 eV. The shifts of metal–metal bonds in GaSe and InSe had the right sign and were 33% too small, but are too few for a test. No shift at a vacancy or a hydride was checked.", "summary_of": "XPS shifts", "density_g/cm³": 6.14, "cells": 7, "the Ga 2p shift of a metal with a share of the trapped electrons at charge −1 (with two electrons trapped on metals), with the hole, in eV": {"values": 5, "how_many_of_those_are_of_a_form_that": {"is shallow in r²SCAN, and may ionise in a larger cell": 5, "is of a sort that in HSE06 is almost never as stable as charge +1, except in Ga-rich films with no In": 5, "lies over another that a wider search found at its site": 3}, "mean": {"r²SCAN": -0.57, "LAK": -0.61, "HSE06": -0.62}, "standard_deviation": {"r²SCAN": 0.26, "LAK": 0.27, "HSE06": 0.31}, "least": {"r²SCAN": -0.86, "LAK": -0.91, "HSE06": -0.95}, "most": {"r²SCAN": -0.2, "LAK": -0.23, "HSE06": -0.19}}, "the Ga 2p shift of the nearest metal to an H on metal at charge +1, with the hole, in eV": {"values": 6, "mean": {"r²SCAN": 0.23, "LAK": 0.22, "HSE06": 0.24}, "standard_deviation": {"r²SCAN": 0.22, "LAK": 0.22, "HSE06": 0.25}, "least": {"r²SCAN": -0.08, "LAK": -0.1, "HSE06": -0.1}, "most": {"r²SCAN": 0.5, "LAK": 0.51, "HSE06": 0.54}}, "the Ga 2p shift of the nearest metal to an H on metal at charge −1 (with two electrons trapped on metals), with the hole, in eV": {"values": 4, "how_many_of_those_are_of_a_form_that": {"is shallow in r²SCAN, and may ionise in a larger cell": 3, "leaves a lasting rearrangement of the film": 1, "lies over another that a wider search found at its site": 3, "is of a sort that in HSE06 is almost never as stable as charge +1, except in Ga-rich films with no In": 4, "relaxes to another structure in HSE06": 1}, "mean": {"r²SCAN": 0.12, "LAK": 0.09, "HSE06": 0.12}, "standard_deviation": {"r²SCAN": 0.29, "LAK": 0.31, "HSE06": 0.31}, "least": {"r²SCAN": -0.14, "LAK": -0.18, "HSE06": -0.13}, "most": {"r²SCAN": 0.52, "LAK": 0.54, "HSE06": 0.56}}, "the In 3d shift of a metal with a share of the trapped electrons at charge −1 (with two electrons trapped on metals), with the hole, in eV": {"values": 29, "how_many_of_those_are_of_a_form_that": {"is shallow in r²SCAN, and may ionise in a larger cell": 21, "leaves a lasting rearrangement of the film": 7, "lies over another that a wider search found at its site": 20, "is of a sort that in HSE06 is almost never as stable as charge +1, except in Ga-rich films with no In": 29, "relaxes to another structure in HSE06": 4}, "mean": {"r²SCAN": -0.36, "LAK": -0.38, "HSE06": -0.4}, "standard_deviation": {"r²SCAN": 0.28, "LAK": 0.28, "HSE06": 0.31}, "least": {"r²SCAN": -0.96, "LAK": -1.02, "HSE06": -1.07}, "most": {"r²SCAN": 0.2, "LAK": 0.19, "HSE06": 0.23}, "mean_by_the_atom's_neighbours,_or_for_a_hydroxyl's_H_by_its_O's": {"3 O (10 values)": {"r²SCAN": -0.31, "LAK": -0.32, "HSE06": -0.34}, "3 O and 1 H (5 values)": {"r²SCAN": -0.4, "LAK": -0.44, "HSE06": -0.45}, "4 O (11 values)": {"r²SCAN": -0.39, "LAK": -0.4, "HSE06": -0.45}}}, "the In 3d shift of the nearest metal to an H on metal at charge +1, with the hole, in eV": {"values": 7, "how_many_of_those_are_of_a_form_that": {"lies over another that a wider search found at its site": 1, "leaves a lasting rearrangement of the film": 2}, "mean": {"r²SCAN": 0.17, "LAK": 0.16, "HSE06": 0.18}, "standard_deviation": {"r²SCAN": 0.11, "LAK": 0.13, "HSE06": 0.11}, "least": {"r²SCAN": -0.01, "LAK": -0.06, "HSE06": 0.01}, "most": {"r²SCAN": 0.33, "LAK": 0.36, "HSE06": 0.34}}, "the In 3d shift of the nearest metal to an H on metal at charge −1 (with two electrons trapped on metals), with the hole, in eV": {"values": 8, "how_many_of_those_are_of_a_form_that": {"is shallow in r²SCAN, and may ionise in a larger cell": 8, "leaves a lasting rearrangement of the film": 1, "lies over another that a wider search found at its site": 6, "is of a sort that in HSE06 is almost never as stable as charge +1, except in Ga-rich films with no In": 8}, "mean": {"r²SCAN": -0.08, "LAK": -0.11, "HSE06": -0.09}, "standard_deviation": {"r²SCAN": 0.23, "LAK": 0.25, "HSE06": 0.23}, "least": {"r²SCAN": -0.48, "LAK": -0.53, "HSE06": -0.51}, "most": {"r²SCAN": 0.24, "LAK": 0.24, "HSE06": 0.23}}, "the O 1s shift of the most changed O within 4 Å at charge +1, with the hole, in eV": {"values": 21, "how_many_of_those_are_of_a_form_that": {"leaves a lasting rearrangement of the film": 4, "lies over another that a wider search found at its site": 1}, "mean": {"r²SCAN": 0.15, "LAK": 0.16, "HSE06": 0.16}, "standard_deviation": {"r²SCAN": 0.39, "LAK": 0.41, "HSE06": 0.41}, "least": {"r²SCAN": -0.67, "LAK": -0.67, "HSE06": -0.68}, "most": {"r²SCAN": 0.78, "LAK": 0.83, "HSE06": 0.85}, "mean_by_the_atom's_neighbours,_or_for_a_hydroxyl's_H_by_its_O's": {"In2Ga (3 values)": {"r²SCAN": 0.26, "LAK": 0.3, "HSE06": 0.28}, "In2Zn (3 values)": {"r²SCAN": 0.07, "LAK": 0.08, "HSE06": 0.09}, "InZn3 (7 values)": {"r²SCAN": 0.12, "LAK": 0.1, "HSE06": 0.11}}}, "the O 1s shift of the most changed O within 4 Å at charge −1 (with two electrons trapped on metals), with the hole, in eV": {"values": 28, "how_many_of_those_are_of_a_form_that": {"is shallow in r²SCAN, and may ionise in a larger cell": 23, "is of a sort that in HSE06 is almost never as stable as charge +1, except in Ga-rich films with no In": 28, "leaves a lasting rearrangement of the film": 4, "lies over another that a wider search found at its site": 18, "relaxes to another structure in HSE06": 3}, "mean": {"r²SCAN": -0.3, "LAK": -0.32, "HSE06": -0.33}, "standard_deviation": {"r²SCAN": 0.54, "LAK": 0.56, "HSE06": 0.57}, "least": {"r²SCAN": -1.34, "LAK": -1.4, "HSE06": -1.51}, "most": {"r²SCAN": 0.75, "LAK": 0.76, "HSE06": 0.77}}, "the Zn 2p shift of a metal with a share of the trapped electrons at charge −1 (with two electrons trapped on metals), with the hole, in eV": {"values": 11, "how_many_of_those_are_of_a_form_that": {"is shallow in r²SCAN, and may ionise in a larger cell": 10, "is of a sort that in HSE06 is almost never as stable as charge +1, except in Ga-rich films with no In": 11, "lies over another that a wider search found at its site": 7}, "mean": {"r²SCAN": -0.13, "LAK": -0.19, "HSE06": -0.2}, "standard_deviation": {"r²SCAN": 0.22, "LAK": 0.23, "HSE06": 0.23}, "least": {"r²SCAN": -0.5, "LAK": -0.61, "HSE06": -0.56}, "most": {"r²SCAN": 0.29, "LAK": 0.25, "HSE06": 0.25}}, "the Zn 2p shift of the nearest metal to an H on metal at charge +1, with the hole, in eV": {"values": 8, "how_many_of_those_are_of_a_form_that": {"leaves a lasting rearrangement of the film": 2}, "mean": {"r²SCAN": 0.27, "LAK": 0.25, "HSE06": 0.26}, "standard_deviation": {"r²SCAN": 0.12, "LAK": 0.12, "HSE06": 0.12}, "least": {"r²SCAN": 0.07, "LAK": 0.06, "HSE06": 0.05}, "most": {"r²SCAN": 0.45, "LAK": 0.45, "HSE06": 0.42}}, "the Zn 2p shift of the nearest metal to an H on metal at charge −1 (with two electrons trapped on metals), with the hole, in eV": {"values": 13, "how_many_of_those_are_of_a_form_that": {"is shallow in r²SCAN, and may ionise in a larger cell": 9, "is of a sort that in HSE06 is almost never as stable as charge +1, except in Ga-rich films with no In": 13, "leaves a lasting rearrangement of the film": 2, "lies over another that a wider search found at its site": 8, "relaxes to another structure in HSE06": 2}, "mean": {"r²SCAN": 0.18, "LAK": 0.14, "HSE06": 0.14}, "standard_deviation": {"r²SCAN": 0.19, "LAK": 0.18, "HSE06": 0.2}, "least": {"r²SCAN": -0.16, "LAK": -0.14, "HSE06": -0.2}, "most": {"r²SCAN": 0.49, "LAK": 0.44, "HSE06": 0.48}}, "the change from the perfect film in the mean initial-state shift of the O within 4 Å of the defect at charge +1, in eV": {"values": 21, "how_many_of_those_are_of_a_form_that": {"leaves a lasting rearrangement of the film": 4, "lies over another that a wider search found at its site": 1}, "mean": {"r²SCAN": 0.09}, "standard_deviation": {"r²SCAN": 0.07}, "least": {"r²SCAN": -0.04}, "most": {"r²SCAN": 0.2}}, "the change from the perfect film in the mean initial-state shift of the O within 4 Å of the defect at charge −1 (with two electrons trapped on metals), in eV": {"values": 28, "how_many_of_those_are_of_a_form_that": {"is shallow in r²SCAN, and may ionise in a larger cell": 23, "is of a sort that in HSE06 is almost never as stable as charge +1, except in Ga-rich films with no In": 28, "leaves a lasting rearrangement of the film": 4, "lies over another that a wider search found at its site": 18, "relaxes to another structure in HSE06": 3}, "mean": {"r²SCAN": -0.05}, "standard_deviation": {"r²SCAN": 0.07}, "least": {"r²SCAN": -0.18}, "most": {"r²SCAN": 0.09}}, "the change from the perfect film in the number of the cell's O with an initial-state shift of over +0.8 eV at charge +1": {"values": 21, "how_many_of_those_are_of_a_form_that": {"leaves a lasting rearrangement of the film": 4, "lies over another that a wider search found at its site": 1}, "mean": {"r²SCAN": 0.57}, "standard_deviation": {"r²SCAN": 0.81}, "least": {"r²SCAN": -1.0}, "most": {"r²SCAN": 2.0}}, "the change from the perfect film in the number of the cell's O with an initial-state shift of over +0.8 eV at charge −1 (with two electrons trapped on metals)": {"values": 28, "how_many_of_those_are_of_a_form_that": {"is shallow in r²SCAN, and may ionise in a larger cell": 23, "is of a sort that in HSE06 is almost never as stable as charge +1, except in Ga-rich films with no In": 28, "leaves a lasting rearrangement of the film": 4, "lies over another that a wider search found at its site": 18, "relaxes to another structure in HSE06": 3}, "mean": {"r²SCAN": 0.0}, "standard_deviation": {"r²SCAN": 0.82}, "least": {"r²SCAN": -2.0}, "most": {"r²SCAN": 2.0}}}